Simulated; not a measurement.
{"formula": "BaHo2CuO5", "space_group": "Pnma", "property": "a calculation that gave no result", "of": "the electronic and static permittivities, Born charges and optical vibrations at Γ", "method": {"name": "the dielectric response, starting from the crystal as relaxed in r²SCAN0", "program": "Our DFT code and perhaps 0.2.0", "in_general": "Perturbation theory gives the electronic permittivity and, except in most magnets, the Born charges. Where it can't take the ground state's functional, another stands in. Harmonic vibrations give the ions' part. Against measurements, r²SCAN's electronic permittivity was typically 5% off (HSE06's 2%), at worst 31% high or 66% low, and the top frequency 3%. Across 120 crystals, r²SCAN's static permittivity was typically 4% off below 20, and 21% above. Our DFT code gives the electrons' response and force constants. A repeat uses VASP. Our own scripts take slopes where runs give only forces or Berry phases, impose symmetry and sum rules, find the modes, and apply Gonze and Lee's formulas.", "caveats": ["Our PAW files hold the 4f electrons of Ho in the core, as those of a trivalent ion, so its 4f moments and levels are left out unless a method treats that shell by name."]}, "notes": ["Its times may leave out other runs that it had begun."], "structure": {"cell": {"a": 12.057, "b": 5.611, "c": 7.067}, "sites": [["Ba", "4c", 0.0958, 0.25, 0.0695], ["Ho", "4c", 0.2116, 0.25, 0.6165], ["Ho", "4c", 0.4261, 0.25, 0.8966], ["Cu", "4c", 0.3401, 0.25, 0.2866], ["O", "4c", 0.3992, 0.25, 0.5814], ["O", "8d", 0.0679, 0.5067, 0.6643], ["O", "8d", 0.2278, 0.0043, 0.3566]], "relaxed_in": "r²SCAN0", "starting_structure": "a measured one from the Crystallography Open Database"}, "notes_on_the_results": {"notes": ["It was stopped before it finished."]}, "run_times": {"this_calculation": ["Our DFT code, r²SCAN single point, 2 runs (72 atoms, spin-polarised): 21 s (12 k-points) and 3.1 min (48 k-points) on 16 vCPUs.", "Our DFT code, r²SCAN relaxation (72 atoms, 12 k-points, spin-polarised, 6 steps): 3.2 min on 16 vCPUs (Intel Xeon).", "Our DFT code, r²SCAN single point with band energies, 3 runs (72 atoms, 48 k-points, spin-polarised): from 2.2 min (bands at 24 k-points) to 3.0 min (bands at 55 k-points) on 16 vCPUs (Intel Xeon), summing to 7.6 min.", "Our DFT code, r²SCAN finite-difference Γ-point phonons with their ground state, unfinished (72 atoms, 16 k-points, spin-polarised): 5.5 h on 16 vCPUs (Intel Xeon).", "Together these used 91 vCPU-hours."]}}